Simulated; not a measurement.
{"formula": "V2Mo3Cr4", "space_group": "P-3m1", "property": "electric field gradients and quadrupole couplings", "method": {"name": "r²SCAN", "program": "dft", "known_error": "In our tests on 74 crystals, none a known magnet or with a U, 83 quadrupole couplings lay typically 10% from the measured ones, but small ones can be far off, and in four salts with nearly degenerate d orbitals Fe's Mössbauer splittings were mostly 1.6 to 3 times too large."}, "notes": ["The gradients are for atoms at rest. Vzz is the tensor's principal value of largest size. A coupling is the size of eQVzz/h, for the isotope's tabulated quadrupole moment Q (Stone, IAEA, INDC(NDS)-0833, 2021). A site's number counts its element's sites in the structure's order.", "The gradients are those of the magnetic state, whose order, uneven filling of the orbitals or slight distortion can give a site a gradient or an asymmetry that the structure's symmetry forbids. Where it makes a site's atoms differ, the largest is given. An NQR line leaves out the hyperfine field of that order, which would split it.", "The remaining notes are on the crystal's structure and ground state.", "r²SCAN puts the magnetic metals Cr, Fe and Co too low in energy beside many of their compounds, so one that has been made can seem unstable, most of all where that element is among its competing phases.", "r²SCAN can give a metal moments that are too large, or that the real one lacks, and can choose the wrong order."], "caution": "Some of these results are doubtful; see the notes after them.", "structure": {"cell": {"a": 4.254, "c": 7.803}, "sites": [["V", "2d", "1/3", "2/3", 0.2169], ["Mo", "1a", 0, 0, 0], ["Mo", "2d", "1/3", "2/3", 0.5591], ["Cr", "2c", 0, 0, 0.3303], ["Cr", "2d", "1/3", "2/3", 0.8903]], "relaxed_in": "r²SCAN", "starting_structure": "a calculated one from the Alexandria database"}, "values": {"sites": {"V": {"Vzz_1e21_V_per_m2": 0.03}, "Mo1": {"Vzz_1e21_V_per_m2": null}, "Mo2": {"Vzz_1e21_V_per_m2": null}, "Cr1": {"Vzz_1e21_V_per_m2": 0.24, "asymmetry": 0.0, "isotope": "53Cr", "quadrupole_coupling_size_MHz": 0.886, "highest_NQR_line_MHz": 0.443}, "Cr2": {"Vzz_1e21_V_per_m2": 0.29, "asymmetry": 0.0, "isotope": "53Cr", "quadrupole_coupling_size_MHz": 1.05, "highest_NQR_line_MHz": 0.523}}}, "ground_state": {"method": "r²SCAN", "program": "dft", "energy_above_hull_meV_per_atom": 134, "magnetic_order": "antiferromagnetic"}, "notes_on_the_results": {"notes": ["In 10²¹ V/m², Vzz comes out as +0.16 (asymmetry 0.00) at Mo1 and −0.02 (asymmetry 0.00) at Mo2. That isn't given as a value, since it changes much with the k-points.", "At V, a coarser mesh of k-points changes the gradient by 93%.", "By Löwdin's projections, V's d orbitals hold 3.85 electrons, and dxy + dx²−y² − (dxz + dyz)/2 − dz² is 0.00, with z along the axis of Vzz. These counts move charge from anions to cations, so they compare only between sites with like neighbours, and to about 0.03 electron. A positive imbalance makes Vzz more positive, but uneven p orbitals, which aren't counted, often outweigh it.", "At Cr1 and Cr2, a coarser mesh of k-points may change the gradient by up to a quarter, or by 0.04 × 10²¹ V/m² where it is small.", "At V the asymmetry comes out as 0.00, with Vzz along c (along its bonds to Cr and Mo), and 51V's coupling and highest NQR line as 0.036 and 0.008 MHz. Only Vzz is given as a value, and it shows only that the gradient is near zero, since in a metal so small a one may be mostly the k-mesh's noise."]}, "run_times": {"this_property": ["r²SCAN single point with electric field gradients, 2 runs (18 atoms, spin-polarised): 44 s (450 k-points) and 67 s (900 k-points) on 16 vCPUs (AMD EPYC).", "r²SCAN single point (18 atoms, 450 k-points, spin-polarised): 45 s on 16 vCPUs (AMD EPYC).", "Together these used 42 vCPU-minutes."]}}